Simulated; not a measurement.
{"formula": "Zr3Ni4Bi2Sb2", "space_group": "I-42m", "property": "electric field gradients and quadrupole couplings", "method": {"name": "r²SCAN", "program": "our DFT code", "known_error": "In our tests on 74 crystals, 83 quadrupole couplings of various elements lay typically 10% from the measured ones, and within 25% four times in five, though small ones can be far off."}, "notes": ["The gradients are for atoms at rest. Vzz is the tensor's principal value of largest size. A coupling is the size of eQVzz/h, for the isotope's tabulated quadrupole moment Q (Stone, IAEA, INDC(NDS)-0833, 2021, and for Bi arXiv:2503.19488). A site's number counts its element's sites in the structure's order. The gradients are calculated with harder PAW data than usual, which can change the gradients at elements other than Bi by about a tenth.", "Spin–orbit coupling is left out, which can move the gradients at and beside Bi and Sb. In our tests it moved some heavy elements' by next to nothing, and Bi's in Bi₂Se₃ by over half.", "The gradient at Ni is less sure than the known error says. In our repeats of gradients over 0.3 × 10²¹ V/m² that passed our other checks, our DFT code's and VASP's sizes differed by over a quarter at 17 of 48 sites of Ni and 12 of 44 of Ir, against 4% of all others."], "caution": "The crystal's structure or ground state is in some doubt; see the notes after the results.", "values": {"sites": {"Zr1": {"Vzz_1e21_V_per_m2": -0.045, "asymmetry": 0.0, "isotope": "91Zr", "quadrupole_coupling_size_MHz": 0.192, "highest_NQR_line_MHz": 0.058}, "Zr2": {"Vzz_1e21_V_per_m2": -2.46, "asymmetry": 0.0, "isotope": "91Zr", "quadrupole_coupling_size_MHz": 10.5, "highest_NQR_line_MHz": 3.14}, "Ni": {"Vzz_1e21_V_per_m2": -2.69, "asymmetry": 0.67, "isotope": "61Ni", "quadrupole_coupling_size_MHz": 10.6, "highest_NQR_line_MHz": 5.66}, "Bi": {"Vzz_1e21_V_per_m2": -25.7, "asymmetry": 0.44, "Vzz_axis": "at right angles to c", "isotope": "209Bi", "quadrupole_coupling_size_MHz": 262, "highest_NQR_line_MHz": 43.0}, "Sb": {"Vzz_1e21_V_per_m2": 8.02, "asymmetry": 0.41, "isotope": "121Sb", "quadrupole_coupling_size_MHz": 105, "highest_NQR_line_MHz": 30.6}}}, "structure": {"cell": {"a": 6.155, "c": 12.026}, "sites": [["Zr", "2a", 0, 0, 0], ["Zr", "4d", 0, 0.5, 0.25], ["Ni", "8i", 0.2365, 0.2365, 0.1256], ["Bi", "4e", 0, 0, 0.2686], ["Sb", "4c", 0, 0.5, 0]], "relaxed_in": "r²SCAN", "starting_structure": "a calculated one from the Open Quantum Materials Database"}, "ground_state": {"method": "r²SCAN", "program": "our DFT code", "energy_above_hull_meV_per_atom": 20, "magnetic_order": "none"}, "notes_on_the_results": {"notes": ["By Löwdin's projections, Bi's p orbital along the axis of Vzz holds 1.29 electrons, and the two across it 1.20 each on average. These counts move charge from anions to cations, so they compare only between sites with like neighbours, and to about 0.03 electron. In our tests an imbalance of under 0.2 electron followed the gradient poorly.", "The remaining notes are on the crystal's structure and ground state.", "The crystal lies 20 meV per atom above another structure of this formula, one from OQMD in space group I-42m too but with its atoms arranged differently.", "Without spin–orbit coupling, a narrow gap in r²SCAN of a compound of Sb, Te, Hg or Tl can be too wide as well as too narrow."]}, "run_times": {"this_property": ["Our DFT code, r²SCAN single point with electric field gradients (11 atoms, 200 k-points, 800 eV cutoff): 75 s on 4 vCPUs (AMD EPYC).", "Our DFT code, r²SCAN single point (11 atoms, 200 k-points): 29 s on 4 vCPUs (AMD EPYC).", "Together these used 6.9 vCPU-minutes."]}}